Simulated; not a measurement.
{"formula": "KTlMnBr4", "space_group": "P2_1/m", "property": "relaxed structure and formation energy", "method": {"name": "r²SCAN+U+rVV10 (U = 1.7 eV on Mn)", "program": "our DFT code", "known_error": "On oxides and halides with a U in our tests, it missed measured formation enthalpies by 0.03 eV per atom and volumes by 2% on average. Its competing phases and elements may have used any of our builds. Put on one zero, their energies agreed within 0.13 meV per atom in nine of ten, but about one magnetic run in fifty ended in another state."}, "notes": ["A learned potential took the relaxation's first steps, and DFT finished it. No distortion of lower symmetry was looked for, except any that an order of spins or orbitals brings, so the crystal may be unstable against one.", "The values with spin–orbit coupling rest on a further run, with no atom moved and the spins started along c. All the others leave it out. In our tests on six compounds, our DFT code and VASP differed by 0.01 eV per atom on average in the coupling's effect on the formation energy.", "The hull is built from a list of measured and predicted phases of these elements, in the same method. Most of those were relaxed by a learned potential and then loosely by DFT, which in a few left the potential's cell as it was.", "The energies of the metals with a U, and of O₂, F₂ and Cl₂, each have a shift that is fitted to measured formation enthalpies.", "A label such as Br1 counts that element's sites, in the structure's order.", "The formation energy is relative to bcc K, hcp Tl, Mn's fitted energy and solid Br₂.", "Our list of phases has no other structure of this formula, so none was compared.", "Its gap is called direct or indirect in the zone of the magnetic cell, which is twice as large as the crystal's primitive cell and folds its bands.", "In our tests on five chlorides and bromides, the gap in r²SCAN with a U was up to 1.5 eV too narrow.", "With spin–orbit coupling a gap in r²SCAN+U+rVV10 is usually too narrow, so it needn't be nearer the real one than the gap without.", "r²SCAN+U+rVV10 can choose the wrong magnetic order, or give one to a crystal that really has none."], "structure": {"cell": {"a": 7.445, "b": 7.35, "c": 8.921, "beta": 108.1}, "sites": [["K", "2e", 0.2271, 0.25, 0.0583], ["Tl", "2e", 0.2566, 0.25, 0.5637], ["Mn", "2e", 0.7746, 0.25, 0.2], ["Br", "2e", 0.584, 0.25, 0.3848], ["Br", "2e", 0.5854, 0.25, 0.9142], ["Br", "4f", -0.0069, 0.0078, 0.7434]], "relaxed_in": "r²SCAN+U+rVV10 (U = 1.7 eV on Mn)", "before_relaxation": {"source": "a calculated one from the Alexandria database", "space_group": "P2_1/m", "cell": {"a": 7.637, "b": 7.592, "c": 9.176, "beta": 108.08}, "sites": [["K", "2e", 0.2222, 0.25, 0.0556], ["Tl", "2e", 0.2614, 0.25, 0.5668], ["Mn", "2e", 0.7692, 0.25, 0.1993], ["Br", "2e", 0.5761, 0.25, 0.3729], ["Br", "2e", 0.5869, 0.25, 0.9225], ["Br", "4f", 0.0078, 0.0019, 0.7427]]}}, "values": {"formation_energy_eV_per_atom": -1.35, "energy_above_hull_meV_per_atom": 45, "band_gap_eV": 4.1, "gap_is_direct": false, "least_direct_gap_eV": 4.12, "density_g_per_cm3": 4.42, "volume_Å3_per_atom": 33.14, "magnetic_order": "antiferromagnetic", "kind_of_order_is_decided_in_this_method": true, "net_moment_μB_per_formula_unit": 0.0, "formation_energy_with_spin_orbit_eV_per_atom": -1.321, "band_gap_with_spin_orbit_eV": 3.78, "dimensions_of_bonding": 3, "is_polar": false, "nearest_neighbours_Å": {"Mn–Br": 2.49, "K–Br": 3.28, "Tl–Br": 3.3}, "neighbours": {"K": "8 Br (6 at 3.28 to 3.35 and 2 at 3.91 Å) and 2 Mn at 3.87 and 3.95 Å [1 more Br at 4.55 Å]", "Tl": "8 Br (6 at 3.30 to 3.40 and 2 at 3.85 Å)", "Mn": "4 Br (1 at 2.49, 1 at 2.50 and 2 at 2.51 Å) [MnBr₄ tetrahedron, angles 98 to 115°]", "Br1": "1 Mn at 2.49 Å, 1 K at 3.28 Å and 3 Tl (1 at 3.30 and 2 at 3.85 Å)", "Br2": "1 Mn at 2.50 Å, 3 K (1 at 3.30 and 2 at 3.91 Å) and 1 Tl at 3.32 Å", "Br3": "1 Mn at 2.51 Å, 2 K at 3.32 and 3.35 Å and 2 Tl at 3.37 and 3.40 Å"}, "lowest_mixture_of_other_formulas": [{"formula": "KMnBr3", "space_group": "Pnma", "share_of_atoms": 0.714, "formation_energy_eV_per_atom": -1.572, "structure_is_from": "the Materials Project"}, {"formula": "TlBr", "space_group": "Pm-3m", "share_of_atoms": 0.286, "formation_energy_eV_per_atom": -0.954, "structure_is_from": "the Materials Project"}], "energy_above_that_mixture_meV_per_atom": 45}, "notes_on_the_results": {"notes": ["The lowest orders that were compared lie within 1 meV per magnetic atom of each other, so in this method the crystal would order only below about 10 K, if at all, unless other pairs of spins couple more strongly.", "Through its 8 Br, Tl shares edges with 4 Tl and 3 Mn, and corners with 2 Tl and 2 Mn. Through its 4 Br, Mn shares edges with 3 Tl, and corners with 2 Tl. That count leaves out K.", "Occupations of the d shells' natural orbitals, out of 1 for each spin, with U = 1.7 eV on Mn: Mn, majority 1.00 × 2, 0.99 × 3 and minority 0.09, 0.08, 0.07, 0.04 × 2."]}, "run_times": {"relaxation_and_ground_state": ["The learned potential PET-OMat, first guess at the structure, which DFT may not use (14 atoms): 10 s on 4 vCPUs (AMD EPYC).", "Our DFT code, r²SCAN+U+rVV10 single point, 11 runs (spin-polarised): from 4 s (14 atoms, 3×3×3 k-mesh, light settings) to 21 s (28 atoms, 12 k-points, light settings) on 16 vCPUs, summing to 2.3 min.", "Our DFT code, r²SCAN+U+rVV10 single point, 3 runs (14 atoms, 24 k-points, spin-polarised, light settings): 22 to 27 s each on 4 vCPUs (Intel Xeon), summing to 71 s.", "Our DFT code, r²SCAN+U+rVV10 relaxation, 4 runs (spin-polarised): from 12 s to 26 s (both of those: 14 atoms, 90 k-points, 2 steps) on 16 vCPUs, summing to 84 s.", "Our DFT code, r²SCAN+U+rVV10 single point with band energies, 4 runs (28 atoms, spin-polarised): from 39 s (9 k-points, bands at 13 k-points) to 89 s (45 k-points, bands at 78 k-points) on 16 vCPUs (Intel Xeon), summing to 4.9 min.", "Our DFT code, r²SCAN+U+rVV10+SOC single point with band energies, 2 runs (28 atoms, 9 k-points): 38 s (bands at 13 k-points) and 2.0 min (with a search for the band edges over many further k-points) on 16 vCPUs.", "Together these used 3.1 vCPU-hours."]}}